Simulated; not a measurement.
{"material": "P4/mmm TiAlN₂(001) [rock salt (100)] on Fm-3m HfN(100)", "family": "joints between two conductors", "design": {"substrate": "HfN", "film": "TiAlN2", "fit": 1}, "method": "One abrupt interface between two stoichiometric slabs in vacuum, at 0 K, with the film strained to the substrate. Indices are on the axes of each space group's standard setting. Each crystal was relaxed beforehand in r²SCAN+rVV10 in VASP. The learned potential PET-MAD ranked its faces and endings, and with D3 chose the arrangement, and but for magnetic metals and some other magnets set the film's thinning and inner displacements and each slab's far face, which DFT holds as they are. r²SCAN+rVV10 in our DFT code (PAW, 480 eV, dipole correction) relaxed up to 6 Å on each side of the interface, and the same atoms of each slab alone, for up to three pairs of endings. The values are those of the pair with the highest work of separation less the cost of its two cuts, which is the potential's less what the bare slabs gain in DFT.", "check_against_measurements": {"summary": "The works were compared with published values for 30 pairs. The 6 pairs of solid elements, whose values rest on estimated surface energies, were 0.27 J/m² off (root mean square), but the 24 of a metal on a carbide, nitride or boride, mostly measured as liquid drops and then raised by 28% (the median by which the solid metals' calculated surface energies exceed their liquids' measured surface tensions), were 1.3 J/m² too high on average, and their differences hardly beat predicting none (1.15 against 1.26 J/m²). The work functions of 41 faces, nearly all of elements, were 0.31 eV off, and 0.11 eV too low on average. Works between other compounds, and the distance, are unchecked. About a fifth of the library was added after this comparison: most of its magnets, ordered alloys and semimetals, every crystal of over 24 atoms, and those with Pr, Nd or a noble gas.", "properties": {"work of separation": {"bar": "missed, with an error in a change of 1.18 J/m², against a bar of 0.45 and 1.44 for predicting no change", "least_change_taken_as_resolved": "1.45 J/m²"}, "contact potential": {"bar": "missed, with an error in a change of 0.41 eV, against a bar of 0.30 and 0.82 for predicting no change", "least_change_taken_as_resolved": "0.45 eV"}}}, "warnings": ["Under this face, TiAlN₂'s ordered cell has planes with unlike shares of Al and Ti, where a random alloy's are alike. So its bare levels and the values belong to this ordering and ending, and needn't be the alloy's.", "TiAlN₂ is a small ordered cell, which stands for a crystal whose mixed atoms are usually disordered.", "Nothing tests how far the two crystals would react in time, or whether this interface could be grown. Other faces, endings or oxygen contents can give very different values."], "substrate": {"formula": "HfN", "space_group": "Fm-3m", "lattice_lengths_A": [4.514, 4.514, 4.514], "face": "(100)", "cells_in_the_ending": 1, "outer_planes_before_relaxing": "HfN, HfN at 2.3 Å", "on_the_relaxed_bare_face": "each element's outermost atom lies at a depth of 0.0 Å for N and 0.2 Å for Hf", "bare_work_function_eV": 2.15}, "film": {"formula": "TiAlN2", "space_group": "P4/mmm", "lattice_lengths_A": [2.923, 2.923, 4.207], "face": "(001)", "cells_in_the_ending": 1, "outer_planes_before_relaxing": "TiN, AlN at 2.1 Å", "on_the_relaxed_bare_face": "each element's outermost atom lies at a depth of 0.0 Å for N, 0.1 Å for Ti and 2.1 Å for Al", "note": "The lattice lengths are the unstrained crystal's, and the bare levels the strained film's.", "bare_work_function_eV": 1.58}, "fit": "5 cells of TiAlN₂(001) on 4 of HfN(100), with [2-10] along [011], in 40.8 Å² and 108 atoms; the film is strained by −2.3% and −2.3% in the plane and +2.2% along its normal", "values": {"work_of_separation_J_per_m2": 1.63, "shortest_distance_across_A": 2.16, "contact_potential_eV": -0.57}, "standard_errors": {}, "definitions": {"work_of_separation_J_per_m2": "The energy to part the interface into two relaxed slabs, with the film still strained.", "shortest_distance_across_A": "The shortest distance between an atom of the substrate and one of the film.", "contact_potential_eV": "The film's work function less the substrate's, on the bare faces that join."}, "search": ["the learned potential PET-MAD, with D3's dispersion, relaxed 32 placings of 2 pairs of endings, and has a work of separation of 1.29 J/m² for this one", "HfN ends, before relaxing and in one cell of its face, in HfN, HfN at 2.3 Å", "TiAlN₂ ends, before relaxing and in one cell of its face, in TiN, AlN at 2.1 Å", "TiAlN₂'s indices are on its ordered cell's axes, and its (001) is the (100) face of its parent rock salt"], "other_endings": ["in the same DFT with TiAlN₂ ending in AlN, TiN at 2.1 Å, which ranks 0.50 J/m² behind: contact potential +0.24 eV and work of separation 1.14 J/m², with a bare work function of 2.40 eV for TiAlN₂ and Al–N nearest across (its joined cell's furthest atom, of Al, moved 0.38 Å)"], "bonding": "shortest distance across 2.16 Å (Ti–N, the film's atom first); contacts within 1.17 times their covalent radii and 0.7 Å of both atoms' shortest: Ti–N 2.5 per nm² at 2.16 Å, N–Hf 2.5 per nm² at 2.76 Å, Ti–Hf 19.6 per nm² at 2.93–3.53 Å", "structure": {"cell_A": [[6.384, 0.0, 0.0], [0.0, 6.384, 0.0], [0.0, 0.0, 38.4]], "symbols": "Hf N Hf N Hf N Hf N Hf N Hf N Hf N Hf N Hf N Hf N Hf N Hf N Hf N Hf N Hf N Hf N Hf N Hf N Hf N Hf N Hf N Hf N Hf N Hf N Al N Ti N Al N Ti N Al N Ti N Al N Ti N Al N Ti N Al N Ti N Al N Ti N Al N Ti N Al N Ti N Al N Ti N Al N Ti N Al N Ti N Al N Ti N Al N Ti N Al N Ti N", "substrate_atoms": 48, "positions_from_the_learned_potential_A": [[1.6, 1.6, 7.02], [0.01, 6.38, 6.82], [0.0, 6.38, 9.18], [1.6, 1.6, 9.15], [1.6, 1.6, 11.43], [0.0, 0.0, 11.43], [6.38, 0.01, 13.69], [1.6, 1.6, 13.66], [1.59, 1.59, 15.93], [0.0, 0.0, 16.01], [0.11, 0.09, 18.27], [1.6, 1.62, 18.18], [1.6, 4.79, 7.02], [0.01, 3.19, 6.82], [0.0, 3.19, 9.18], [1.6, 4.79, 9.15], [1.6, 4.79, 11.43], [0.0, 3.19, 11.43], [6.38, 3.19, 13.69], [1.6, 4.79, 13.63], [1.59, 4.8, 15.88], [6.38, 3.19, 15.98], [6.31, 3.29, 18.19], [1.59, 4.78, 18.0], [4.79, 1.6, 7.02], [3.2, 6.38, 6.82], [3.19, 6.38, 9.18], [4.79, 1.6, 9.15], [4.79, 1.6, 11.43], [3.19, 0.0, 11.43], [3.2, 0.0, 13.69], [4.79, 1.6, 13.69], [4.79, 1.59, 15.98], [3.19, 0.0, 16.0], [3.27, 6.26, 18.23], [4.77, 1.59, 18.29], [4.79, 4.79, 7.02], [3.2, 3.19, 6.82], [3.19, 3.19, 9.18], [4.79, 4.79, 9.15], [4.79, 4.79, 11.43], [3.19, 3.19, 11.43], [3.19, 3.19, 13.69], [4.79, 4.79, 13.66], [4.79, 4.79, 15.92], [3.19, 3.19, 15.98], [3.09, 3.12, 18.17], [4.8, 4.78, 18.17], [2.83, 2.12, 31.5], [2.19, 0.2, 31.58], [2.19, 0.2, 29.38], [2.83, 2.11, 29.38], [2.83, 2.11, 27.26], [2.19, 0.2, 27.26], [2.19, 0.2, 25.14], [2.83, 2.12, 25.16], [2.86, 2.11, 22.99], [2.18, 0.21, 23.05], [2.15, 0.2, 20.96], [2.85, 2.11, 20.99], [4.11, 5.95, 31.5], [3.46, 4.03, 31.58], [3.47, 4.03, 29.38], [4.11, 5.94, 29.38], [4.11, 5.94, 27.26], [3.47, 4.03, 27.26], [3.47, 4.03, 25.14], [4.11, 5.95, 25.16], [4.12, 5.98, 22.99], [3.48, 4.03, 23.04], [3.46, 4.07, 20.96], [4.1, 5.97, 20.91], [0.28, 0.84, 31.5], [6.02, 5.31, 31.58], [6.02, 5.31, 29.38], [0.28, 0.84, 29.38], [0.28, 0.84, 27.26], [6.02, 5.31, 27.26], [6.02, 5.31, 25.14], [0.28, 0.84, 25.16], [0.24, 0.85, 22.99], [6.0, 5.32, 23.03], [6.01, 5.26, 20.92], [0.26, 0.82, 20.83], [1.55, 4.67, 31.5], [0.91, 2.75, 31.58], [0.91, 2.75, 29.38], [1.55, 4.67, 29.38], [1.55, 4.67, 27.26], [0.92, 2.75, 27.26], [0.91, 2.75, 25.14], [1.55, 4.67, 25.15], [1.54, 4.67, 23.04], [0.9, 2.73, 23.03], [0.97, 2.74, 20.91], [1.55, 4.67, 21.1], [5.38, 3.39, 31.5], [4.74, 1.48, 31.58], [4.75, 1.48, 29.38], [5.38, 3.39, 29.38], [5.38, 3.39, 27.26], [4.75, 1.48, 27.26], [4.75, 1.48, 25.14], [5.39, 3.39, 25.16], [5.38, 3.36, 22.98], [4.75, 1.47, 23.04], [4.74, 1.5, 20.47], [5.38, 3.38, 20.94]], "relaxed_positions_A": [[1.6, 1.6, 7.02], [0.01, 6.38, 6.82], [0.0, 6.38, 9.18], [1.6, 1.6, 9.15], [1.6, 1.6, 11.43], [0.0, 0.0, 11.43], [6.37, 0.01, 13.7], [1.6, 1.59, 13.65], [1.59, 1.59, 15.91], [0.0, -0.01, 16.0], [0.08, 0.05, 18.23], [1.59, 1.6, 18.16], [1.6, 4.79, 7.02], [0.01, 3.19, 6.82], [0.0, 3.19, 9.18], [1.6, 4.79, 9.15], [1.6, 4.79, 11.43], [0.0, 3.19, 11.43], [6.37, 3.18, 13.7], [1.59, 4.79, 13.64], [1.59, 4.79, 15.92], [6.39, 3.19, 15.99], [6.33, 3.26, 18.19], [1.59, 4.78, 18.09], [4.79, 1.6, 7.02], [3.2, 6.38, 6.82], [3.19, 6.38, 9.18], [4.79, 1.6, 9.15], [4.79, 1.6, 11.43], [3.19, 0.0, 11.43], [3.21, 0.01, 13.71], [4.79, 1.6, 13.67], [4.78, 1.59, 15.95], [3.18, -0.0, 15.99], [3.24, 6.28, 18.19], [4.77, 1.58, 18.3], [4.79, 4.79, 7.02], [3.2, 3.19, 6.82], [3.19, 3.19, 9.18], [4.79, 4.79, 9.15], [4.79, 4.79, 11.43], [3.19, 3.19, 11.43], [3.2, 3.18, 13.7], [4.79, 4.79, 13.65], [4.79, 4.79, 15.91], [3.19, 3.19, 15.98], [3.1, 3.13, 18.17], [4.79, 4.78, 18.17], [2.82, 2.11, 31.57], [2.18, 0.19, 31.66], [2.19, 0.19, 29.45], [2.82, 2.11, 29.45], [2.82, 2.11, 27.33], [2.19, 0.19, 27.33], [2.19, 0.2, 25.19], [2.82, 2.11, 25.22], [2.86, 2.1, 23.01], [2.19, 0.2, 23.08], [2.15, 0.2, 20.93], [2.84, 2.11, 21.0], [4.1, 5.94, 31.57], [3.46, 4.02, 31.66], [3.46, 4.02, 29.45], [4.1, 5.94, 29.45], [4.1, 5.94, 27.33], [3.46, 4.02, 27.33], [3.47, 4.02, 25.19], [4.1, 5.94, 25.22], [4.12, 5.98, 23.0], [3.47, 4.02, 23.09], [3.47, 4.07, 20.93], [4.1, 5.97, 20.96], [0.27, 0.83, 31.57], [6.01, 5.3, 31.66], [6.02, 5.3, 29.45], [0.27, 0.83, 29.45], [0.27, 0.83, 27.33], [6.02, 5.3, 27.33], [6.01, 5.3, 25.19], [0.27, 0.83, 25.23], [0.24, 0.85, 23.0], [6.01, 5.32, 23.07], [6.0, 5.27, 20.9], [0.25, 0.82, 20.87], [1.55, 4.66, 31.57], [0.9, 2.75, 31.66], [0.91, 2.75, 29.45], [1.55, 4.66, 29.45], [1.55, 4.66, 27.33], [0.91, 2.75, 27.33], [0.9, 2.74, 25.19], [1.55, 4.66, 25.2], [1.54, 4.66, 23.06], [0.89, 2.74, 23.07], [0.95, 2.73, 20.88], [1.55, 4.67, 21.11], [5.38, 3.39, 31.57], [4.73, 1.47, 31.66], [4.74, 1.47, 29.45], [5.38, 3.39, 29.45], [5.38, 3.39, 27.33], [4.74, 1.47, 27.33], [4.74, 1.47, 25.21], [5.38, 3.39, 25.22], [5.37, 3.35, 22.99], [4.75, 1.47, 23.09], [4.73, 1.5, 20.46], [5.38, 3.37, 20.94]], "largest_force_eV_per_A": 0.052}, "run_times": ["structure search with the learned potential PET-MAD and D3 (108 atoms): 122 s on 16 vCPUs (Intel Xeon).", "r²SCAN+rVV10 relaxation of a slab in our DFT code, 5 runs (48 to 108 atoms): 43 to 1,045 s each on 16 vCPUs (AMD EPYC).", "r²SCAN+rVV10 single point of a slab in our DFT code, 5 runs (48 to 108 atoms): 35 to 274 s each on 16 vCPUs (AMD EPYC, Intel Xeon)."]}